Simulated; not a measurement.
{"material": "amorphous SiO₂/largely crystalline HfO₂ with an oxide layer of Ho", "family": "dipole layers between amorphous silica and largely crystalline hafnia", "design": {"dopant": "Ho", "codopant": null, "share": 50}, "added_cations_1e14_per_cm2": {"Ho": 7.26}, "method": "Learned potentials made this structure. NEP89 quenched the two films, and PET-MAD relaxed them, and then, with every mass set to 25 u, melted the middle of the stack at 5000 K, held it at 3200 K for 4.5 ps, cooled it to 1400 K in 9 ps and then to 100 K, and relaxed it. r²SCAN in our DFT code at 500 eV (PAW, Γ point, dipole correction) then relaxed it for up to 12 steps, towards 0.12 eV/Å. Atoms tagged 0 stayed where the potentials put them, and those tagged 2 moved as one body. The undoped stacks' and crystalline oxides' values were calculated beforehand in our DFT code, with the same PAW files. A threshold shift is the vacuum step of a blank, which is the same stack with a layer of HfO₂, less this stack's. The learned potential is poor for open 4f shells, so it melted Y in place of Ho, and only the DFT relaxation tells the two apart. There Ho is trivalent, with its 4f electrons held in the core, so their levels are left out of the gap.", "check_against_measurements": "This method missed its check: for six elements, differences between mean shifts were 0.32 V off, where 0.25 was allowed and predicting no change gives 0.44. That supports a large change's direction, and not its size. The other quantities are unchecked. No measured shift was compared for Ho.", "limits": "There is no silicon channel, gate metal or fixed charge, and the layer was put at the interface by hand. The potentials have no explicit long-range electrostatics. PET-MAD's energies favour large dipoles more than r²SCAN's do, so it probably exaggerates differences between layers. The slab's free faces can set its gap. The melt's height is fixed by an assumed volume for each oxide, which the added thickness mostly repeats.", "note": "This is one small glass. Its step scatters from glass to glass by 0.6 to 1.2 V, depending on the layer, so only the mean of many is a prediction. A state's shares are as our DFT code divides it among the atoms, and another division would give other shares.", "caution": "Some of these results are doubtful; see the notes after them.", "zero_of_the_shifts": "The blank only adds HfO₂ to HfO₂, which should shift nothing, yet its vacuum step lies 0.26 ± 0.05 V from that of the stack with no layer, for an unknown cause. So the zero of these shifts is unsure by about that much, and those from the blank were mostly more negative than the measured ones.", "threshold_shift_of_all_cells_V": {"mean": -0.288, "standard_error": 0.065, "cells": 128, "mean_from_the_stack_with_no_layer": -0.023}, "r2SCAN": {"vacuum_step_hafnia_less_silica_eV": -2.398, "slab_gap_eV": 2.959, "highest_filled_state_shares": {"Si": 0.03, "O": 0.95, "Hf": 0.0, "Ho": 0.02}, "lowest_empty_state_shares": {"Si": 0.0, "O": 0.39, "Hf": 0.61, "Ho": 0.0}, "threshold_shift_V": 1.777, "largest_force_left_eV_per_angstrom": 0.814, "dopants": {"Ho": {"effective_coordination_number": 4.67, "oxygen_bond_angstrom": 2.205, "share_of_its_oxygens_on_Si": 0.53, "share_of_its_oxygens_on_Hf": 0.5}}, "Si_O_Si_bridges": 41, "oxygens_on_one_Si": 14, "O_O_bonds": 0}, "structure_from_the_learned_potentials": {"cell_angstrom": [10.5, 10.5, 30.0], "elements": "Si O O Si Si O O O O Si O O O Si O Si O Si O O O O Si O Si Si Si Si O O Si O O O Si Si Si Si O O O O Si O O O Si O O O O O O O O Si O O O O O O O O O Si O Si O Si O Si O O O Hf O O Hf O Hf Hf Hf O O Hf Hf O Hf O O O Hf O Hf O O O O O Hf Hf O O Hf O Hf O O O O O O Hf Hf O O Hf O O O O O Hf O Hf O O O Hf O Hf O O O Hf Hf O O Hf O O O O O O O O O O Ho O Ho O Ho Ho O Ho O Ho Ho Ho O O", "tags": "01111010111010101101110001110011001101001000010100111111110111100010000121221121212121122221121111212221221111211112212212112222221221121211212111111111111111111111", "positions_angstrom": [[6.169, 8.598, 8.853], [1.302, 10.181, 11.53], [9.589, 3.022, 10.278], [10.266, 9.975, 11.226], [6.243, 4.611, 12.16], [3.147, 6.063, 7.094], [3.176, 5.171, 10.927], [7.966, 6.501, 6.351], [5.417, 8.045, 10.157], [2.386, 9.143, 15.684], [3.618, 9.329, 14.657], [3.481, 0.656, 8.514], [8.539, 0.713, 17.067], [1.668, 5.991, 7.784], [5.718, 8.776, 12.523], [1.436, 3.488, 6.485], [1.009, 9.835, 14.965], [2.657, 2.928, 13.58], [7.749, 8.847, 9.044], [9.425, 4.63, 16.876], [4.872, 0.764, 10.553], [0.985, 6.126, 11.856], [9.06, 3.06, 6.831], [9.16, 4.525, 7.475], [2.323, 1.757, 8.701], [8.91, 3.367, 11.721], [7.144, 0.7, 16.229], [2.268, 6.506, 10.853], [2.502, 4.258, 5.472], [5.231, 5.897, 5.694], [8.714, 7.811, 9.833], [7.695, 4.361, 11.454], [0.892, 1.212, 9.223], [1.892, 6.64, 9.264], [6.187, 7.59, 11.524], [8.743, 0.84, 13.573], [6.396, 6.218, 6.838], [0.965, 0.98, 14.865], [6.425, 4.864, 7.775], [9.197, 1.808, 7.864], [2.043, 7.568, 16.019], [5.918, 7.503, 7.694], [6.14, 3.351, 7.198], [2.119, 2.193, 7.149], [5.834, 2.175, 8.268], [3.072, 2.958, 9.535], [3.899, 4.96, 6.121], [2.949, 7.833, 11.377], [10.445, 3.09, 5.89], [4.702, 3.563, 6.449], [7.773, 7.349, 11.106], [3.795, 2.948, 14.672], [9.986, 4.096, 12.671], [8.406, 2.027, 12.554], [5.276, 3.727, 11.178], [3.69, 3.655, 10.867], [6.404, 4.342, 13.74], [9.361, 0.488, 10.306], [7.493, 2.953, 6.316], [6.368, 2.078, 16.249], [5.724, 6.149, 12.043], [9.976, 8.498, 10.585], [1.806, 4.308, 13.753], [9.209, 6.753, 8.682], [0.376, 6.528, 6.864], [5.028, 0.92, 8.932], [9.382, 10.043, 12.762], [9.854, 1.72, 9.346], [5.696, 10.062, 8.432], [9.309, 6.097, 7.234], [1.32, 4.409, 7.845], [0.605, 5.173, 13.107], [7.368, 10.134, 22.71], [5.283, 6.896, 15.573], [2.115, 2.398, 24.476], [5.619, 3.77, 23.001], [9.151, 6.22, 20.574], [2.577, 9.942, 17.077], [3.87, 6.353, 24.103], [2.243, 8.735, 20.776], [2.118, 3.768, 23.003], [5.604, 9.641, 18.819], [9.118, 9.02, 23.003], [9.154, 1.001, 20.538], [5.621, 5.208, 24.527], [7.502, 2.161, 20.438], [0.373, 7.417, 20.389], [7.367, 7.608, 22.519], [0.37, 6.355, 24.103], [0.365, 7.607, 22.519], [9.118, 7.649, 24.476], [5.558, 8.749, 20.785], [2.05, 10.027, 19.029], [5.62, 10.458, 24.526], [2.057, 4.718, 19.126], [0.437, 0.851, 18.652], [2.049, 6.199, 20.568], [9.155, 3.553, 20.856], [2.115, 7.648, 24.478], [1.377, 1.834, 16.153], [2.117, 9.019, 23.005], [7.37, 6.355, 24.102], [3.863, 7.607, 22.52], [7.326, 8.553, 18.8], [0.368, 1.105, 24.101], [0.368, 10.132, 22.713], [0.349, 2.07, 20.413], [5.7, 6.146, 20.656], [5.38, 4.646, 17.102], [3.913, 5.676, 19.047], [0.364, 2.356, 22.517], [9.761, 7.691, 16.398], [0.304, 3.45, 18.883], [0.362, 6.118, 16.515], [7.4, 7.346, 20.396], [9.118, 10.458, 24.527], [3.862, 2.356, 22.517], [5.783, 4.694, 19.123], [0.37, 4.884, 22.714], [2.119, 10.457, 24.527], [2.112, 3.465, 20.846], [5.616, 2.4, 24.472], [7.53, 3.396, 18.86], [3.895, 7.262, 20.438], [2.121, 5.207, 24.528], [3.869, 1.106, 24.101], [9.116, 2.4, 24.472], [3.869, 4.883, 22.713], [5.616, 7.649, 24.475], [9.119, 3.77, 23.001], [7.373, 5.908, 18.77], [7.369, 1.106, 24.1], [3.868, 10.132, 22.713], [3.571, 3.156, 18.73], [2.022, 0.929, 20.622], [5.618, 9.02, 23.002], [3.703, 2.075, 20.399], [7.364, 2.359, 22.516], [5.576, 3.219, 20.713], [9.1, 4.823, 19.103], [9.12, 5.208, 24.527], [9.101, 8.705, 20.87], [7.369, 4.885, 22.711], [4.043, 8.226, 18.623], [2.129, 5.038, 17.078], [7.632, 7.411, 14.483], [9.862, 1.37, 14.662], [0.055, 6.096, 14.354], [6.762, 0.645, 19.451], [7.561, 0.248, 14.595], [9.574, 8.115, 14.35], [3.095, 2.762, 12.056], [5.812, 8.742, 14.69], [0.46, 8.746, 18.908], [9.071, 9.948, 18.944], [3.79, 6.522, 16.971], [4.051, 0.465, 19.208], [10.052, 2.366, 17.057], [6.133, 9.989, 16.708], [3.539, 9.832, 11.64], [4.349, 2.71, 16.625], [6.894, 5.505, 15.43], [1.797, 1.528, 13.629], [0.332, 6.042, 18.681]]}, "structure_after_r2SCAN": {"cell_angstrom": [10.5, 10.5, 30.0], "elements": "Si O O Si Si O O O O Si O O O Si O Si O Si O O O O Si O Si Si Si Si O O Si O O O Si Si Si Si O O O O Si O O O Si O O O O O O O O Si O O O O O O O O O Si O Si O Si O Si O O O Hf O O Hf O Hf Hf Hf O O Hf Hf O Hf O O O Hf O Hf O O O O O Hf Hf O O Hf O Hf O O O O O O Hf Hf O O Hf O O O O O Hf O Hf O O O Hf O Hf O O O Hf Hf O O Hf O O O O O O O O O O Ho O Ho O Ho Ho O Ho O Ho Ho Ho O O", "tags": "01111010111010101101110001110011001101001000010100111111110111100010000121221121212121122221121111212221221111211112212212112222221221121211212111111111111111111111", "positions_angstrom": [[6.169, 8.598, 8.853], [1.36, 10.149, 11.484], [9.609, 3.048, 10.224], [10.336, 9.947, 11.146], [6.214, 4.546, 12.222], [3.147, 6.063, 7.094], [3.619, 5.363, 10.496], [7.966, 6.501, 6.351], [5.444, 7.954, 10.125], [2.656, 9.047, 15.353], [3.81, 9.332, 14.259], [3.481, 0.656, 8.514], [8.737, 0.805, 16.884], [1.668, 5.991, 7.784], [5.874, 8.757, 12.424], [1.436, 3.488, 6.485], [1.248, 9.757, 14.717], [2.618, 3.031, 13.418], [7.749, 8.847, 9.044], [9.733, 4.539, 16.578], [4.858, 0.752, 10.564], [1.38, 5.868, 11.806], [9.06, 3.06, 6.831], [9.16, 4.525, 7.475], [2.323, 1.757, 8.701], [8.858, 3.411, 11.61], [7.316, 0.744, 16.084], [2.5, 6.506, 10.755], [2.502, 4.258, 5.472], [5.231, 5.897, 5.694], [8.718, 7.8, 9.81], [7.513, 4.2, 11.286], [0.892, 1.212, 9.223], [1.892, 6.64, 9.264], [6.236, 7.507, 11.471], [8.937, 0.856, 13.458], [6.396, 6.218, 6.838], [1.293, 0.895, 14.58], [6.425, 4.864, 7.775], [9.197, 1.808, 7.864], [2.337, 7.466, 15.656], [5.918, 7.503, 7.694], [6.14, 3.351, 7.198], [2.119, 2.193, 7.149], [5.834, 2.175, 8.268], [3.142, 2.95, 9.488], [3.899, 4.96, 6.121], [3.035, 7.855, 11.371], [10.445, 3.09, 5.89], [4.702, 3.563, 6.449], [7.813, 7.25, 11.059], [3.912, 3.235, 14.268], [9.809, 4.35, 12.504], [8.538, 2.059, 12.505], [5.097, 3.568, 11.528], [3.671, 3.781, 10.775], [6.631, 4.388, 13.771], [9.382, 0.476, 10.296], [7.493, 2.953, 6.316], [6.389, 2.019, 16.1], [5.75, 6.1, 12.069], [9.999, 8.47, 10.555], [1.431, 4.045, 13.983], [9.209, 6.753, 8.682], [0.376, 6.528, 6.864], [5.028, 0.92, 8.932], [9.491, 10.019, 12.686], [9.854, 1.72, 9.346], [5.696, 10.062, 8.432], [9.309, 6.097, 7.234], [1.32, 4.409, 7.845], [0.636, 5.114, 13.0], [7.672, 9.983, 22.373], [5.576, 7.015, 15.473], [2.418, 2.248, 24.138], [5.922, 3.619, 22.663], [9.433, 6.1, 20.235], [2.904, 9.792, 16.758], [4.174, 6.202, 23.766], [2.541, 8.606, 20.46], [2.421, 3.618, 22.665], [5.878, 9.532, 18.533], [9.421, 8.869, 22.666], [9.436, 0.879, 20.144], [5.924, 5.057, 24.189], [7.791, 2.05, 20.101], [0.663, 7.299, 20.058], [7.67, 7.457, 22.181], [0.674, 6.204, 23.766], [0.669, 7.456, 22.181], [9.421, 7.499, 24.139], [5.865, 8.596, 20.472], [2.357, 9.916, 18.707], [5.923, 10.307, 24.188], [2.342, 4.606, 18.826], [0.741, 0.743, 18.281], [2.329, 6.074, 20.278], [9.466, 3.428, 20.52], [2.418, 7.497, 24.141], [1.75, 1.747, 15.861], [2.421, 8.868, 22.667], [7.673, 6.204, 23.765], [4.166, 7.456, 22.182], [7.633, 8.474, 18.48], [0.672, 0.955, 23.763], [0.671, 9.982, 22.375], [0.635, 1.939, 20.062], [6.025, 6.014, 20.31], [5.607, 4.68, 16.8], [4.189, 5.554, 18.772], [0.668, 2.206, 22.179], [10.072, 7.637, 16.246], [0.602, 3.338, 18.55], [0.663, 6.044, 16.208], [7.702, 7.243, 20.045], [9.421, 10.307, 24.189], [4.165, 2.206, 22.18], [6.083, 4.597, 18.792], [0.673, 4.733, 22.376], [2.422, 10.306, 24.19], [2.411, 3.338, 20.518], [5.919, 2.249, 24.134], [7.806, 3.313, 18.544], [4.179, 7.128, 20.13], [2.424, 5.056, 24.19], [4.172, 0.955, 23.764], [9.419, 2.249, 24.135], [4.172, 4.732, 22.376], [5.919, 7.498, 24.137], [9.422, 3.62, 22.663], [7.673, 5.82, 18.378], [7.672, 0.955, 23.762], [4.171, 9.982, 22.376], [3.83, 3.033, 18.384], [2.302, 0.814, 20.291], [5.921, 8.87, 22.665], [4.001, 1.959, 20.052], [7.667, 2.208, 22.178], [5.855, 3.118, 20.386], [9.391, 4.712, 18.765], [9.423, 5.057, 24.189], [9.405, 8.591, 20.522], [7.672, 4.734, 22.373], [4.3, 8.114, 18.338], [2.444, 4.944, 16.776], [7.87, 7.516, 14.364], [10.187, 1.336, 14.444], [0.174, 6.204, 14.13], [6.956, 0.542, 19.234], [7.763, 0.32, 14.482], [9.803, 8.171, 14.221], [2.533, 3.378, 11.855], [6.081, 8.8, 14.52], [0.766, 8.642, 18.597], [9.398, 9.828, 18.591], [4.051, 6.497, 16.735], [4.316, 0.31, 18.943], [10.394, 2.298, 16.726], [6.411, 9.945, 16.518], [3.616, 9.824, 11.749], [4.469, 2.885, 16.228], [7.203, 5.643, 15.346], [2.199, 1.415, 13.371], [0.643, 5.932, 18.379]]}, "notes_on_the_results": {"known_limit": "Where our DFT code holds a lanthanide's 4f shell in the core, it uses pslibrary's PAW files with an added f projector. That projector was set by agreement with VASP, so a repeat in VASP isn't wholly independent. "}, "run_times": ["melt and quench of 2 cells with the learned potential PET-MAD, 64 runs (164 atoms): 2,412 to 5,199 s each on 4 vCPUs (AMD EPYC, Intel Xeon).", "r²SCAN relaxation in our DFT code, 128 runs (164 atoms): 117 to 1,041 s each on 16 vCPUs (AMD EPYC, Intel Xeon).", "HSE06 single point in our DFT code, 4 runs (164 atoms): 493 to 879 s each on 16 vCPUs (AMD EPYC, Intel Xeon)."]}